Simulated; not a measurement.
{"fragment": "SiCl4", "formula": "SiCl4", "covered_by": "CH3*, 12 in the cell, or 8.8 a nm²", "face": "C54-TiSi₂(111)", "about": "Part of a network of reactions for the thermal atomic layer deposition of TiSi2 on itself. The slab was cut from the crystal at rev-vdW-DF2's lattice (a = 4.805, b = 8.267, c = 8.541 Å), and is 6.9 Å thick, with its lowest 42% of atoms held and Si outermost. In rev-vdW-DF2 it had the lowest surface energy of 26 endings of 9 low-index faces that aren't polar, each in its smallest cell, at chemical potentials midway between those of the film's equilibria with its two neighbouring solids. In rev-vdW-DF2's tests of this slab with Cl, CO and an adatom, a finer k-mesh than the energies' moved an energy of adsorption by up to 0.01 eV (1.1%), a wider cell (where the site was the same) by 0.006 eV (0.5%), and more held layers by 0.04 eV (3.5%), where the percentages are of those energies' mean size. The film is taken to be this form of the crystal, though it may grow in another, or be amorphous.", "method": "Plane-wave PAW DFT in our DFT code. rev-vdW-DF2 made the structures and vibrations, from starts that learned potentials proposed, and r²SCAN+rVV10, optB88-vdW and RPBE are single points on those structures. optB88-vdW is close kin to rev-vdW-DF2, so their agreement shows little. RPBE has no dispersion, so it binds large fragments too weakly, to the slab and to each other. A star marks what is adsorbed. Energies are electronic, with no zero-point energy unless they say so. PET-MAD ran with D3 dispersion. The slab is Ti24Si48, with its lowest 30 atoms held, in a cell of 1.36 nm² by 27.5 Å, with a dipole correction. Its k-mesh is 2×2 shifted for structures and 3×3 for energies, which are extrapolated from a Gaussian smearing of 0.2 eV. Each energy had a search for lower electronic states. rev-vdW-DF2's also tested for a magnet, and the other methods have spin only where it found one. In a bond or a structure the slab's atoms are marked (s) and the layer's (l), and z is from the slab's highest atom under the layer alone. Atoms count as bonded within 1.22 times the sum of their covalent radii plus 0.1 Å, and hollows of different stacking aren't told apart. Wavenumbers are with the slab held still, so by the reduced mass the stretch of a bond to one of its atoms is too low, by up to about half where that atom is much the lighter. The layer is held still too, so the stretch of a heavy atom's bond to one of its light atoms can be several times too low. The layer's copies are spectators, and whatever the equation names is added to them. Every structure has that same count, which stay whole on the slab but are arranged anew, and its energy is taken against the layer alone, as its own search arranged it, which needn't be the lowest way. What is added can squeeze the spectators into the rest of a small cell, which can cost more than on a wide face at this coverage. Only a metal atom that is added, bare or in a complex, may bond to spectators, and not if one of its ligands is their like. Any other bond to one counts as another species, and so as another step. Whether such a layer would form, or last at a process's temperature, isn't tested here.", "the_layer_alone_in_rev-vdW-DF2": {"copies_by_their_bonds": {"C to 1 Si": 8, "C to 1 Si and 1 Ti; H to 1 Ti": 4}, "it_rebuilds_the_face": "It moves atoms of the slab by up to about 1.4 Å."}, "known_errors": ["Against 9 binding energies of H, O and small molecules on Ru, Rh and Ir, derived from measurements, the mean absolute error was 0.33 eV (29% of the mean size) in rev-vdW-DF2, 0.49 (43%) in r²SCAN+rVV10, 0.33 (29%) in optB88-vdW and 0.29 (25%) in RPBE. In rev-vdW-DF2, all of them were too strong. RPBE's error is mostly that of NH₃ and two alkanes, which it binds too weakly or not at all. In rev-vdW-DF2, 7 differences between them of over 0.2 eV (0.61 on average) were 25% off, and 100% had the right sign. So rev-vdW-DF2 missed our pass mark (0.2 eV and 25%, with differences under 50% off and 85% right in sign). Trends between faces are barely tested. No measured case had a halogen, a precursor or a large ligand, or was on Mo or a compound.", "That check is of clean faces. Among spectators only two values were checked, water's binding among O on Ru and CO's barrier to burning among O on Rh (with 0.44 of a layer, against the measured 0.5), and the mean absolute error was 0.18 eV (20% of the mean size) in rev-vdW-DF2, 0.33 (37%) in r²SCAN+rVV10, 0.18 (21%) in optB88-vdW and 0.27 (30%) in RPBE. These are too few for a pass.", "A lower arrangement may exist. A fragment that is no step's reactant has seldom had such a start.", "Of 161 random states and tops on covered faces, a search twice as long from another seed found one lower by over 0.1 eV for 29 (18%), by 1.12 eV at most, and only a higher one for 25. It found one for 1 of the 2 that had none.", "In 14 random cases with no spin in the narrower cells, VASP's r²SCAN+rVV10 gave the saddles' heights over their two ends within 0.008 eV of this program's on average (1.0% of their mean size), and 0.04 eV at worst."], "search": "The learned potential PET-MAD relaxed 112 starts, and then 64 changes to the lowest. The starts brought the free molecule down onto the layer or into a hole in it, or took its poses from the clean face, so a lower form may lie behind a barrier. Some were set aside, as one of the slab's atoms left its site (34 starts); two spectators came within bonding distance (7 starts). Another learned potential relaxed the lowest again. DFT relaxed 5 of the proposed structures.", "reaction": "SiCl4(g) → SiCl4*", "its_energy_eV": {"covered": {"rev-vdW-DF2": -0.35, "r²SCAN+rVV10": -0.37, "optB88-vdW": -0.49, "RPBE": 0.19, "range": "0.68 eV, 194% of their mean size (0.14 eV without RPBE)", "signs": "differ, but only by RPBE's"}, "clean": {"rev-vdW-DF2": -0.38, "r²SCAN+rVV10": -0.39, "optB88-vdW": -0.49, "RPBE": 0.21}}, "rise_from_the_clean_face_eV": {"rev-vdW-DF2": 0.04, "r²SCAN+rVV10": 0.02, "optB88-vdW": 0.0, "RPBE": -0.02, "range": "0.06 eV, of values near zero (0.04 eV without RPBE)", "signs": "too near zero to tell"}, "in_rev-vdW-DF2": {"bonded": "it lies clear of the slab", "bonded_on_the_clean_face": "no bond to the slab", "bonds_to_the_slab_Å": "none, and the nearest contact is 4.63 Å", "own_bonds_Å": {"Cl1–Si2": 2.04, "Si2–Cl3": 2.03, "Si2–Cl4": 2.04, "Si2–Cl5": 2.04}, "bader_charge_e": -0.01, "bader_charges_e": {"Cl1": -0.72, "Si2": 2.87, "Cl3": -0.72, "Cl4": -0.72, "Cl5": -0.72}, "work_function_eV": {"the_layer_alone": 3.79, "with_it": 3.77}, "wavenumbers_cm-1": "8 19 24 32 33 35 139 140 207 207 208 396 582 587 592", "to_the_nearest_spectators_Å": ["Cl1–H(l) 3.04", "Cl4–H(l) 3.05", "Cl1–H(l) 3.07"], "structure_Å": "Cl1 0.00 0.00 3.57; Si2 0.88 -1.42 4.74; Cl3 2.90 -1.29 4.59; Cl4 0.27 -3.27 4.14; Cl5 0.32 -1.14 6.68; H(l) 2.15 0.50 1.48; H(l) 0.08 -2.92 1.11; H(l) -2.24 1.15 1.82"}, "doubts": ["Some of these results are doubtful; see the notes after them."], "notes_on_the_results": {"doubts": ["SiCl4*, with the layer, moves an atom of the slab by about 1.42 Å, so it doesn't simply lie on the face as that was cut."]}, "run_times": ["a search for a fragment's layers with the learned potential PET-MAD (168 atoms): 6,295 s on 16 vCPUs (AMD EPYC).", "anneals by molecular dynamics, and relaxations with a learned potential, and not DFT (120 atoms): 109 s on one shared H100.", "relaxations with a learned potential, and not DFT, 2 runs (120 to 125 atoms): 1 s each on one shared H100.", "rev-vdW-DF2 relaxation of a slab in our DFT code, 9 runs (120 to 125 atoms): 94 to 1,184 s each on 16 vCPUs (AMD EPYC, Intel Xeon).", "rev-vdW-DF2 single point on a slab in our DFT code, with a search for lower electronic states, 4 runs (120 to 125 atoms): 34 to 384 s each on 16 vCPUs (AMD EPYC, Intel Xeon).", "a search for a fragment's poses with the learned potential PET-MAD (77 atoms): 697 s on 16 vCPUs (AMD EPYC).", "a search for a fragment's poses among spectators with the learned potential PET-MAD (125 atoms): 881 s on 16 vCPUs (Intel Xeon).", "r²SCAN+rVV10 single point on a slab in our DFT code, with a search for lower electronic states, 2 runs (120 to 125 atoms): 161 to 315 s each on 16 vCPUs (AMD EPYC, Intel Xeon).", "optB88-vdW single point on a slab in our DFT code, with a search for lower electronic states, 2 runs (120 to 125 atoms): 52 to 55 s each on 16 vCPUs (AMD EPYC).", "RPBE single point on a slab in our DFT code, with a search for lower electronic states, 2 runs (120 to 125 atoms): 44 to 47 s each on 16 vCPUs (AMD EPYC).", "rev-vdW-DF2 force constants of an adsorbate by finite differences in our DFT code (125 atoms): 870 s on 16 vCPUs (Intel Xeon)."]}